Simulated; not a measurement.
{"formula": "Mn2Ni5Si", "space_group": "Pbam", "property": "magnetic moments under pressure", "method": {"name": "r²SCAN, from cells of slightly less and more volume with the shape and atoms relaxed, at 0 K", "program": "dft", "known_error": "In our tests of r²SCAN on three strongly magnetic metals, the net moment's fall with pressure was within 12% of the measured one in two of them, but three times too small in YFe₂, and in 29 crystals whose d ln m/d ln V was 1 or more, another meta-GGA found no magnetic order in half, and typically differed by a factor of two in the rest."}, "notes": ["The remaining notes are on the crystal's structure and ground state.", "r²SCAN can give a metal moments that are too large, or that the real one lacks, and can choose the wrong order."], "structure": {"cell": {"a": 4.965, "b": 9.817, "c": 3.709}, "sites": [["Mn", "4g", 0.196, 0.1365, 0], ["Ni", "2b", 0, 0, 0.5], ["Ni", "4g", 0.1985, 0.3894, 0], ["Ni", "4h", 0.056, 0.745, 0.5], ["Si", "2d", 0, 0.5, 0.5]], "relaxed_in": "r²SCAN", "starting_structure": "a calculated one from the Alexandria database"}, "values": {"log_moment_slope_with_log_volume": 0.42, "hydrostatic_bulk_modulus_GPa": 188}, "ground_state": {"method": "r²SCAN", "program": "dft", "energy_above_hull_meV_per_atom": 24, "magnetic_order": "ferromagnetic"}, "notes_on_the_results": {"notes": ["With 2% less and more volume (steps of 0.02 in ln V), and the shape and atoms relaxed, in the same magnetic order, the pressure changes by +3.96 and −3.57 GPa, which is a bulk modulus of 188 GPa. Each 1% of volume changes a by 0.32%, b by 0.31% and c by 0.37%.", "The integral of the spin density's size, which is 1.40 μB per atom, changes by −0.80% when squeezed and by +0.90% when stretched, so d ln m/d ln V is 0.42. The net moment changes by −0.056 and +0.068 μB per formula unit."]}, "run_times": {"this_property": ["r²SCAN relaxation in a fixed cell, 8 runs (16 atoms, 504 k-points, spin-polarised): from 53 s (2 steps) to 1.7 min (4 steps) on 16 vCPUs (Intel Xeon), summing to 9.5 min."]}}